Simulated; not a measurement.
{"formula": "CaAl2Si2O8", "space_group": "P-3c1", "property": "phonon spectrum", "method": {"name": "harmonic phonons by finite displacements in r²SCAN", "program": "The DFT code for the forces and phonopy 4.13 for the interpolation, with our own scripts for the force constants and sums", "known_error": "In our tests of r²SCAN on insulators without moments, the highest optical frequency at Γ, without any longitudinal shift, was typically 1.3% from the measured one (91 crystals) and the entropy at 298 K 1.2% (62), with nine in ten within about 6 and 4%, but one soft polar mode was 30% too low."}, "notes": ["The force constants are from frozen waves at 4 distinct wavevectors, on a superlattice that is at least 10 Å across.", "The LO–TO splitting is from Born charges and ε∞ found by perturbation theory with r²SCAN.", "The sums over the modes are given whether or not the crystal survives to each temperature, and leave out anharmonicity and thermal expansion.", "An instability between the calculated wavevectors could be missed, as could a weak one to a uniform strain.", "The Debye temperature is that of a Debye spectrum with the same mean frequency, and can lie far from the usual one, which rests on the sound waves.", "The dispersion's lines are in the reciprocal axes of the conventional cell, and run from Γ up to the wave that doubles the primitive cell. A point with * is interpolated, which is least sure for the lowest branches, and can make a real mode imaginary. At ζ = 0 the longitudinal modes have their shift for that direction.", "The remaining notes are on the crystal's structure and ground state.", "The gap in r²SCAN is typically 20 to 30% too narrow, by our tests."], "values": {"has_imaginary_modes": false, "highest_frequency_cm-1": 1275, "optical_frequencies_at_gamma_cm-1": [79, 79, 79, 79, 124, 124, 134, 146, 146, 178, 178, 183, 183, 192, 192, 221, 233, 251, 251, 252, 252, 255, 272, 313, 320, 331, 337, 345, 345, 364, 364, 388, 388, 400, 400, 441, 448, 484, 484, 485, 485, 500, 500, 501, 501, 570, 576, 615, 679, 679, 680, 680, 682, 686, 686, 686, 686, 801, 804, 895, 895, 895, 895, 898, 898, 899, 899, 911, 915, 921, 922, 1131, 1132, 1181, 1275], "frequencies_at_zone_boundary_cm-1": {"A": [42, 42, 42, 42, 85, 85, 109, 109, 109, 109, 160, 160, 160, 160, 190, 190, 190, 190, 246, 246, 252, 252, 252, 252, 270, 270, 313, 313, 336, 336, 353, 353, 353, 353, 395, 395, 395, 395, 445, 445, 485, 485, 485, 485, 501, 501, 501, 501, 582, 582, 679, 679, 679, 679, 685, 685, 686, 686, 686, 686, 802, 802, 895, 895, 895, 895, 898, 898, 898, 898, 913, 913, 923, 923, 1132, 1132, 1275, 1275], "L": [98, 98, 122, 122, 141, 141, 156, 156, 171, 171, 186, 186, 186, 186, 201, 201, 208, 208, 222, 222, 227, 227, 280, 280, 294, 294, 307, 307, 324, 324, 342, 342, 348, 348, 383, 383, 390, 390, 421, 421, 468, 468, 473, 473, 476, 476, 488, 488, 577, 577, 619, 619, 674, 674, 706, 706, 716, 716, 734, 734, 743, 743, 899, 899, 902, 902, 920, 920, 927, 927, 971, 971, 979, 979, 1144, 1144, 1162, 1162], "M": [98, 107, 110, 112, 142, 149, 158, 166, 170, 175, 177, 181, 188, 191, 192, 195, 207, 212, 224, 225, 226, 236, 275, 282, 286, 301, 304, 314, 319, 327, 343, 343, 345, 350, 369, 387, 392, 393, 418, 424, 465, 472, 474, 474, 474, 474, 487, 489, 576, 577, 614, 626, 667, 682, 704, 708, 715, 719, 721, 733, 742, 753, 899, 900, 902, 903, 916, 923, 925, 931, 965, 970, 979, 986, 1140, 1147, 1154, 1170]}, "dispersion_cm-1": {"(ζ, 0, 0)": {"ζ = 0": [0, 0, 0, 79, 79, 79, 79, 124, 124, 134, 146, 146, 178, 178, 183, 186, 192, 221, 227, 233, 251, 251, 252, 255, 256, 272, 313, 320, 331, 337, 345, 345, 364, 364, 388, 400, 400, 408, 441, 448, 484, 485, 485, 485, 500, 501, 501, 518, 570, 576, 615, 679, 679, 680, 682, 686, 686, 686, 686, 713, 801, 804, 895, 895, 895, 898, 898, 899, 899, 911, 915, 921, 922, 1024, 1131, 1132, 1181, 1275], "ζ = 1/4*": [66, 78, 97, 114, 117, 128, 140, 140, 162, 167, 172, 177, 178, 191, 191, 195, 200, 201, 210, 228, 231, 233, 242, 248, 254, 261, 312, 315, 321, 327, 358, 362, 367, 369, 380, 384, 403, 411, 437, 439, 466, 467, 476, 479, 486, 487, 509, 512, 571, 571, 609, 648, 675, 681, 694, 697, 698, 700, 713, 722, 755, 784, 897, 898, 898, 899, 906, 914, 918, 923, 946, 947, 948, 1010, 1133, 1134, 1170, 1220], "ζ = 1/2": [98, 107, 110, 112, 142, 149, 158, 166, 170, 175, 177, 181, 188, 191, 192, 195, 207, 212, 224, 225, 226, 236, 275, 282, 286, 301, 304, 314, 319, 327, 343, 343, 345, 350, 369, 387, 392, 393, 418, 424, 465, 472, 474, 474, 474, 474, 487, 489, 576, 577, 614, 626, 667, 682, 704, 708, 715, 719, 721, 733, 742, 753, 899, 900, 902, 903, 916, 923, 925, 931, 965, 970, 979, 986, 1140, 1147, 1154, 1170]}, "(ζ, ζ, 0)": {"ζ = 0": [0, 0, 0, 79, 79, 79, 79, 124, 124, 134, 146, 146, 178, 178, 183, 186, 192, 221, 227, 233, 251, 251, 252, 255, 256, 272, 313, 320, 331, 337, 345, 345, 364, 364, 388, 400, 400, 408, 441, 448, 484, 485, 485, 485, 500, 501, 501, 518, 570, 576, 615, 679, 679, 680, 682, 686, 686, 686, 686, 713, 801, 804, 895, 895, 895, 898, 898, 899, 899, 911, 915, 921, 922, 1024, 1131, 1132, 1181, 1275], "ζ = 1/3*": [135, 135, 139, 139, 141, 145, 152, 152, 161, 175, 175, 178, 194, 194, 206, 207, 207, 234, 238, 238, 247, 251, 268, 272, 272, 278, 282, 282, 298, 298, 322, 342, 348, 359, 391, 391, 403, 403, 440, 440, 444, 444, 455, 456, 494, 496, 525, 525, 533, 533, 631, 631, 640, 640, 717, 719, 719, 723, 736, 736, 748, 752, 904, 906, 919, 919, 924, 925, 926, 926, 962, 962, 973, 973, 1146, 1146, 1155, 1155], "ζ = 1/2": [98, 107, 110, 112, 142, 149, 158, 166, 170, 175, 177, 181, 188, 191, 192, 195, 207, 212, 224, 225, 226, 236, 275, 282, 286, 301, 304, 314, 319, 327, 343, 343, 345, 350, 369, 387, 392, 393, 418, 424, 465, 472, 474, 474, 474, 474, 487, 489, 576, 577, 614, 626, 667, 682, 704, 708, 715, 719, 721, 733, 742, 753, 899, 900, 902, 903, 916, 923, 925, 931, 965, 970, 979, 986, 1140, 1147, 1154, 1170]}, "(0, 0, ζ)": {"ζ = 0": [0, 0, 0, 79, 79, 79, 79, 124, 124, 134, 146, 146, 178, 178, 183, 183, 192, 192, 221, 251, 251, 252, 252, 255, 272, 273, 313, 320, 331, 337, 345, 345, 364, 364, 388, 388, 400, 400, 441, 448, 484, 484, 485, 485, 500, 500, 501, 501, 576, 589, 679, 679, 680, 680, 682, 686, 686, 686, 686, 687, 801, 804, 895, 895, 895, 895, 898, 898, 899, 899, 911, 915, 921, 924, 1131, 1132, 1275, 1275], "ζ = 1/4*": [21, 21, 44, 61, 61, 95, 95, 119, 119, 119, 150, 150, 171, 171, 187, 187, 192, 192, 230, 251, 251, 252, 252, 255, 271, 272, 312, 317, 333, 337, 348, 348, 360, 360, 390, 390, 399, 399, 442, 447, 484, 484, 485, 485, 500, 500, 501, 501, 578, 587, 679, 679, 679, 679, 683, 686, 686, 686, 686, 687, 802, 803, 895, 895, 895, 895, 898, 898, 899, 899, 912, 914, 922, 924, 1131, 1132, 1275, 1275], "ζ = 1/2": [42, 42, 42, 42, 85, 85, 109, 109, 109, 109, 160, 160, 160, 160, 190, 190, 190, 190, 246, 246, 252, 252, 252, 252, 270, 270, 313, 313, 336, 336, 353, 353, 353, 353, 395, 395, 395, 395, 445, 445, 485, 485, 485, 485, 501, 501, 501, 501, 582, 582, 679, 679, 679, 679, 685, 685, 686, 686, 686, 686, 802, 802, 895, 895, 895, 895, 898, 898, 898, 898, 913, 913, 923, 923, 1132, 1132, 1275, 1275]}}, "density_of_states": {"bin_width_cm-1": 100, "percent_of_modes": [2, 18, 14, 14, 12, 5, 7, 9, 3, 13, 0, 5, 1]}, "mean_frequency_cm-1": 501, "mean_frequency_by_element_cm-1": {"Ca": 195, "Al": 489, "Si": 602, "O": 517}, "debye_temperature_of_the_mean_frequency_K": 961, "widest_gap_cm-1": 107, "branch_groups": [{"branches": 50, "range_cm-1": [0, 589], "kinetic_energy_percent": {"O": 61, "Al": 15, "Ca": 12, "Si": 12}}, {"branches": 12, "range_cm-1": [608, 804], "kinetic_energy_percent": {"O": 51, "Al": 32, "Si": 17}}, {"branches": 12, "range_cm-1": [895, 1024], "kinetic_energy_percent": {"O": 69, "Si": 28}}, {"branches": 4, "range_cm-1": [1131, 1275], "kinetic_energy_percent": {"O": 77, "Si": 19}}], "zero_point_energy_meV_per_atom": 93.2, "vibrational_free_energy_meV_per_atom": {"50 K": 93, "100 K": 92, "200 K": 86, "298 K": 74, "600 K": 7, "1000 K": -134}, "vibrational_entropy_J_per_K_mol_atoms": {"50 K": 0.6, "100 K": 3.0, "200 K": 8.9, "298 K": 14.4, "600 K": 27.7, "1000 K": 39.3}, "isochoric_heat_capacity_J_per_K_mol_atoms": {"50 K": 1.6, "100 K": 5.6, "200 K": 11.8, "298 K": 15.9, "600 K": 21.5, "1000 K": 23.6}, "isochoric_specific_heat_at_298_K_J_per_g_K": 0.743, "mean_on_site_force_constant_N_per_m": {"Ca": 104, "Al": 472, "Si": 773, "O": 345}, "rms_displacement_along_one_axis_at_298_K_Å": {"Ca": 0.085, "Al": 0.07, "Si": 0.068, "O": 0.087}, "rms_displacement_along_one_axis_at_0_K_Å": {"Ca": 0.049, "Al": 0.044, "Si": 0.041, "O": 0.057}, "rms_displacement_by_axis_at_298_K_Å": {"Ca": {"c": 0.082, "perpendicular to c": 0.087}, "Al": {"c": 0.071, "perpendicular to c": 0.07}, "Si": {"c": 0.07, "perpendicular to c": 0.067}, "O": {"c": 0.085, "perpendicular to c": 0.088}}}, "measured": ["Measured on CaAl2Si2O8 (P-1): Debye temperature 546 K (298 K, from elastic constants).", "Measured on CaAl2Si2O8 (anorthite, triclinic, P-1): heat capacity 50.46 cal/(mol K), or 16.24 J/(K·mol of atoms) (298 K).", "Measured on CaAl2Si2O8 (anorthite, P-1): heat capacity 211.42 J/(mol K), or 16.263 J/(K·mol of atoms) (298 K).", "Measured on CaAl2Si2O8 (anorthite, P-1): standard entropy 48.4 cal/(mol K) (298 K).", "Measured on CaAl2Si2O8 (anorthite, P-1): standard entropy 205.43 J/(mol K) (298.15 K).", "Measured on CaAl2Si2O8 (anorthite, P-1): standard entropy 199.3 J/(mol K) (298.15 K)."], "structure": {"cell": {"a": 5.111, "c": 14.725}, "sites": [["Ca", "2b", 0, 0, 0], ["Al", "4d", "1/3", "2/3", 0.1409], ["Si", "4d", "1/3", "2/3", 0.3641], ["O", "4d", "1/3", "2/3", 0.2565], ["O", "12g", 0.0135, 0.3908, 0.4034]], "relaxed_in": "r²SCAN", "starting_structure": "a calculated one from the Materials Project"}, "ground_state": {"method": "r²SCAN", "program": "dft", "energy_above_hull_meV_per_atom": 1, "magnetic_order": "none"}, "notes_on_the_results": {"notes": ["The optical frequencies at Γ are without the shift of the longitudinal modes, which takes none above the highest.", "The zone's boundary is listed only where a wave doubles the cell. The softest mode there has 47% of its kinetic energy on O, 20% on Si, 20% on Al and 13% on Ca, and moves the atoms mostly perpendicular to c."]}, "run_times": {"this_property": ["r²SCAN single point (26 atoms, 72 k-points): 26 s on 4 vCPUs (Intel Xeon).", "r²SCAN single point, 63 runs: from 7 s (26 atoms, 72 k-points) to 62 s (52 atoms, 36 k-points) on 16 vCPUs, summing to 31 min.", "r²SCAN DFPT permittivity and Born charges with their ground state (26 atoms, 36 k-points, further k-points of its own for the field's response): 42 s on 4 vCPUs (Intel Xeon 6975P-C).", "phonopy, phonon spectrum and thermal properties from given force constants (26 atoms): 22 s on 4 vCPUs (Intel Xeon).", "phonopy, phonon density of states from given force constants (26 atoms): 9 s on 4 vCPUs (Intel Xeon).", "phonopy, phonon dispersion from given force constants (26 atoms): 2 s on 4 vCPUs (Intel Xeon).", "Together these used 8.4 vCPU-hours."]}}